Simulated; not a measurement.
{"formula": "Tb4MgIr", "space_group": "F-43m", "property": "phonon-limited electrical resistivity", "method": {"name": "Harmonic phonons and their coupling to the electrons by linear response in r²SCAN, without spin–orbit coupling, and then the Boltzmann equation, whose result our own script scales to the converged plasma energy", "program": "our DFT code", "known_error": "In our tests it gave 0.35 to 1.6 times the measured resistivities of 37 compounds, and typically 0.85 times, but no crystal in those tests has 4f moments."}, "notes": ["The mesh of phonons stands for a supercell 14 Å wide. The electrons' smearing of 0.4 eV, with which the phonons were calculated, can hide a weak charge-density wave. For the sums over the Fermi surface, the phonons and their coupling were interpolated onto a much denser mesh.", "The 4f moments of Tb, which would scatter the carriers too, are left out. Spin–orbit coupling is left out, which may matter with Ir.", "In our tests on 20 superconductors, λ in r²SCAN was typically 1.5 times the value inferred from experiment.", "The remaining notes are on the crystal's structure and ground state.", "Tb is calculated as trivalent, with its 4f electrons held in the core, so their moment and levels are left out. Its PAW file is pslibrary's, regenerated with an added f projector that was set by agreement with VASP.", "The ground state's values with spin–orbit coupling are our DFT code's without it, plus the changes that VASP finds in r²SCAN, since our DFT code can't add it with our PAW files that hold 4f electrons in the core."], "caution": "Some of these results are doubtful; see the notes after them.", "values": {"resistivity_300K_microohm_cm": 240, "resistivity_rise_300K_percent_per_K": 0.34, "resistivity_77K_microohm_cm": 52, "resistivity_of_8nm_wire_along_best_of_three_axes_300K_microohm_cm": 280, "current_weighted_mean_free_path_300K_nm": 1.9, "drude_lifetime_300K_fs": 7.2, "electronic_thermal_conductivity_by_wiedemann_franz_300K_W_per_m_K": 3.1, "plasma_energy_eV": 1.7, "root_mean_square_fermi_speed_1e6_m_per_s": 0.19, "states_of_both_spins_at_fermi_level_per_eV_per_atom": 0.79, "electron_phonon_coupling_lambda": 0.51, "transport_electron_phonon_coupling": 0.52, "phonon_energy_below_which_half_of_the_transport_coupling_lies_meV": 7.8, "phonon_energy_below_which_half_of_the_resistivity_at_77K_lies_meV": 7.0}, "structure": {"cell": {"a": 13.739}, "sites": [["Tb", "16e", 0.0959, 0.0959, 0.0959], ["Tb", "24f", 0.3124, 0, 0], ["Tb", "24g", 0.5621, 0.25, 0.25], ["Mg", "16e", 0.329, 0.329, 0.329], ["Ir", "16e", 0.8911, 0.8911, 0.8911]], "relaxed_in": "r²SCAN", "starting_structure": "a calculated one from the Materials Project"}, "ground_state": {"method": "r²SCAN", "program": "our DFT code", "energy_above_hull_meV_per_atom": 0, "magnetic_order_without_4f_moments": "none"}, "notes_on_the_results": {"notes": ["In μΩ cm, the resistivity is 1207 times the transport coupling, λ_tr, over the square of the plasma energy in eV, times 0.99 for how fully 300 K excites the phonons, and times 1.10 for the rest: the current favours the states that scatter least, and the bands change within kT of the Fermi level. The rise with temperature and the value at 77 K are by Ziman's formula, which at 77 K lay 10 to 80% above the full Boltzmann equation in our tests.", "The mean free path is so short that a real crystal's resistivity would begin to saturate, below the value given. The wire is a square one along an edge of the cubic cell, whose walls scatter every electron diffusely. Wires in other directions may differ: in our two tests on cubic metals, they gave up to 7% more in NiAl, and about twice as much in ReO₃.", "The mean free path isn't scaled to the converged plasma energy, and its convergence with the mesh for the Fermi surface wasn't checked. With an eighth of the points on the mesh for the Fermi surface, the resistivity comes out 27% lower, and the wire's differs by 13%. That is usually mostly the coarser mesh's own error, and no error bar. The full mesh's density of states is within 3% of the converged one. The phonons' own mesh wasn't refined. At q = (0.5, 0.5, 0.5) in the reciprocal axes of the cell that is given, where a distortion would double the primitive cell, the phonons are merely interpolated, so an instability there could be missed."]}, "run_times": {"this_property": ["Our DFT code, r²SCAN single point, 2 runs (24 atoms): 26 s (16 k-points) and 85 s (5×5×5 k-mesh) on 4 vCPUs.", "Our DFT code, r²SCAN relaxation (24 atoms, 4×4×4 k-mesh, 2 steps): 14 s on 16 vCPUs (Intel Xeon).", "Our DFT code, r²SCAN DFPT electron–phonon coupling with its ground state, Boltzmann resistivity and Eliashberg equations (24 atoms, 32 k-points, 4-point q-mesh, 864-point fine k- and q-mesh): 6.0 h on 60 vCPUs (Intel Xeon).", "Together these used 359 vCPU-hours."]}}